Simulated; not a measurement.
{"step": "Ru(PhEt)(chd)* → Ru(PhEt)* + chd*", "covered_by": "O*, 12 in the cell, or 7.5 a nm²", "abbreviations": {"PhEt": "ethylbenzene, C8H10", "chd": "1,3-cyclohexadiene, C6H8"}, "face": "Ru(0001)", "about": "Part of a network of reactions for the thermal atomic layer deposition of Ru on itself. The slab was cut from the crystal at rev-vdW-DF2's lattice (a = 2.711, c = 4.276 Å), and is 6.4 Å thick, with its lowest 50% of atoms held. In rev-vdW-DF2's tests of this slab with Cl, CO and an adatom, a finer k-mesh than the energies' moved an energy of adsorption by up to 0.01 eV (0.5%), a wider cell (where the site was the same) by 0.01 eV (0.6%), and more held layers by 0.07 eV (3.3%), where the percentages are of those energies' mean size.", "method": "Plane-wave PAW DFT in our DFT code. rev-vdW-DF2 made the structures and vibrations, from starts that learned potentials proposed, and r²SCAN+rVV10, optB88-vdW and RPBE are single points on those structures. optB88-vdW is close kin to rev-vdW-DF2, so their agreement shows little. RPBE has no dispersion, so it binds large fragments too weakly, to the slab and to each other. A star marks what is adsorbed. Energies are electronic, with no zero-point energy unless they say so. PET-MAD ran with D3 dispersion. The slab is Ru100, with its lowest 50 atoms held, in a cell of 1.59 nm² by 27.5 Å, with a dipole correction. Its k-mesh is 2×2 shifted for structures and 3×3 shifted for energies, which are extrapolated from a Gaussian smearing of 0.2 eV. Each energy had a search for lower electronic states. rev-vdW-DF2's also tested for a magnet, and the other methods have spin only where it found one. In a bond or a structure the slab's atoms are marked (s) and the layer's (l), and z is from the slab's highest atom under the layer alone. Atoms count as bonded within 1.22 times the sum of their covalent radii plus 0.1 Å, and hollows of different stacking aren't told apart. Wavenumbers are with the slab held still, so by the reduced mass the stretch of a bond to one of its atoms is too low, by up to about half where that atom is much the lighter. The layer is held still too, so the stretch of a heavy atom's bond to one of its light atoms can be several times too low. The layer's copies are spectators, and whatever the equation names is added to them. Every structure has that same count, which stay whole on the slab but are arranged anew, and its energy is taken against the layer alone, as its own search arranged it, which needn't be the lowest way. What is added can squeeze the spectators into the rest of a small cell, which can cost more than on a wide face at this coverage. Only a metal atom that is added, bare or in a complex, may bond to spectators, and not if one of its ligands is their like. Any other bond to one counts as another species, and so as another step. Whether such a layer would form, or last at a process's temperature, isn't tested here. Each reactant and product is at its lowest found, in a cell of its own with the whole layer. But Ru(PhEt)(chd)* was sought by landing the free molecule, so a lower form may lie behind a barrier. A path may pass through such a form, and the values still count from the given one.", "the_layer_alone_in_rev-vdW-DF2": {"copies_by_their_bonds": {"O to 3 Ru": 12}}, "search": "The learned potential PET-MAD began 64 scans, tried tops in 112 further arrangements of the spectators, and refined the lowest. DFT tried 2 of its lowest paths, and a lower one may exist. Moves between sites, of the spectators too, are taken to be faster than the step.", "known_errors": ["Against 15 barriers of small molecules on Ru, Rh, Ir and NiAl, derived from measurements (three are those of functionals that match molecular beams, one of them RPBE), the mean absolute error was 0.41 eV (46% of the mean size) in rev-vdW-DF2, 0.50 (55%) in r²SCAN+rVV10, 0.35 (39%) in optB88-vdW and 0.16 (18%) in RPBE. On average rev-vdW-DF2 put the 7 from the gas 0.56 eV (77%) too low, the 5 splittings on the surface 0.29 eV (31%) too low and the 3 recombinations 0.28 eV (22%) too high. In rev-vdW-DF2, 29 differences between them of over 0.2 eV (0.87 on average) were 58% off, and 86% had the right sign. So rev-vdW-DF2 missed our pass mark (0.2 eV and 25%, with differences under 50% off and 85% right in sign). RPBE met it. Trends between faces are barely tested. No measured case had a halogen, a precursor or a large ligand, or was on Mo or a silicide.", "In all 26 whole reactions that were checked against tabulated enthalpies (of metal halides, carbonyls and RuO₄), all four methods put the way from the gaseous precursor to the film too far uphill, by a mean 1.6 to 1.9 eV a molecule (47% to 57% of the mean size). Their spread doesn't show this error, and how it's shared among the steps is unknown.", "That check is of clean faces. Among spectators only two values were checked, water's binding among O on Ru and CO's barrier to burning among O on Rh (with 0.44 of a layer, against the measured 0.5), and the mean absolute error was 0.18 eV (20% of the mean size) in rev-vdW-DF2, 0.33 (37%) in r²SCAN+rVV10, 0.18 (21%) in optB88-vdW and 0.27 (30%) in RPBE. These are too few for a pass.", "A lower arrangement may exist. A fragment that is no step's reactant has seldom had such a start.", "Of 161 random states and tops on covered faces, a search twice as long from another seed found one lower by over 0.1 eV for 29 (18%), by 1.12 eV at most, and only a higher one for 25. It found one for 1 of the 2 that had none.", "In 14 random cases with no spin in the narrower cells, VASP's r²SCAN+rVV10 gave the saddles' heights over their two ends within 0.008 eV of this program's on average (1.0% of their mean size), and 0.04 eV at worst."], "outcome": "On the lowest proposed path DFT couldn't converge this step's saddle, so the barrier is only an estimate, which may be too high or too low. The top is no stationary point: DFT relaxed it with its reacting coordinates held where PET-MAD's path was highest, and with springs on any other bond within the adsorbate that was about to part. ", "in_rev-vdW-DF2": {"apart": {"Ru(PhEt)(chd)*": "C to 1 Ru (×3)"}, "at_the_top": {"bonds_to_the_slab_Å": {"C22–Ru(s)": [2.26], "H23–Ru(s)": [1.93], "C24–Ru(s)": [2.25]}, "own_bonds_Å": {"C2–C6": 1.53, "Ru1–C9": 2.34, "C6–C9": 1.51, "Ru1–C10": 2.27, "C9–C10": 1.43, "Ru1–C12": 2.19, "C10–C12": 1.41, "Ru1–C14": 2.12, "C12–C14": 1.44, "Ru1–C16": 2.15, "C14–C16": 1.43, "Ru1–C18": 2.27, "C9–C18": 1.42, "C16–C18": 1.42, "Ru1–C20": 2.08, "Ru1–C22": 2.19, "C20–C22": 1.45, "C22–H23": 1.16, "C22–C24": 1.47, "C24–C26": 1.53, "C26–C29": 1.53, "Ru1–C32": 2.47, "C20–C32": 1.39, "C29–C32": 1.5}, "bader_charge_e": 0.6, "bader_charges_e": {"Ru1": 0.67, "C2": 0.03, "C6": 0.05, "C9": -0.05, "C10": -0.09, "C12": -0.07, "C14": -0.07, "C16": -0.07, "C18": -0.08, "C20": -0.16, "C22": -0.27, "C24": -0.09, "C26": 0.05, "C29": 0.04, "C32": -0.06}, "work_function_eV": {"the_layer_alone": 6.06, "with_it": 4.07}, "wavenumbers_cm-1": "34 40 58 73 78 86 94 102 116 131 147 188 224 230 237 293 308 324 365 372 395 412 453 486 505 527 531 573 597 618 686 740 749 757 795 806 845 853 868 886 888 908 924 935 960 965 972 979 983 1010 1013 1022 1051 1067 1099 1124 1129 1135 1157 1170 1207 1242 1258 1273 1276 1324 1328 1338 1366 1368 1374 1396 1414 1416 1426 1427 1445 1449 1459 1485 1499 2358 2884 2887 2897 2945 2954 2965 2985 2988 2992 3010 3018 3072 3082 3092 3101 3108 3117", "to_the_nearest_spectators_Å": ["H21–O(l) 1.93", "H7–O(l) 2.37", "H25–O(l) 2.45"]}}, "notes": ["The clean face's top is no saddle.", "In RPBE the reactant lies above the free molecule at this structure, so barriers and rates from that state mean little there."], "doubts": ["The barrier to getting through the layer from the gas has no estimate here, and may be what limits this step."], "run_times": ["a search for a fragment's layers with the learned potential PET-MAD (137 atoms): 3,325 s on 16 vCPUs (AMD EPYC).", "anneals by molecular dynamics, and relaxations with a learned potential, and not DFT (112 atoms): 113 s on one shared H100.", "relaxations with a learned potential, and not DFT (112 atoms): 1 s on one shared H100.", "rev-vdW-DF2 relaxation of a slab in our DFT code, 4 runs (112 atoms): 83 to 99 s each on 16 vCPUs (AMD EPYC).", "rev-vdW-DF2 single point on a slab in our DFT code, with a search for lower electronic states, 3 runs (112 atoms): 66 to 700 s each on 16 vCPUs (AMD EPYC).", "a search for a fragment's poses with the learned potential PET-MAD (133 atoms): 677 s on 16 vCPUs (AMD EPYC).", "a search for a step's saddles with the learned potential PET-MAD, 2 runs (133 to 145 atoms): 5,981 to 11,447 s each on 16 vCPUs (AMD EPYC).", "a search for a fragment's poses among spectators with the learned potential PET-MAD (145 atoms): 494 s on 16 vCPUs (AMD EPYC).", "rev-vdW-DF2 search for a saddle and its ends in our DFT code, with the learned potential PET-MAD choosing the steps (145 atoms): 32,147 s on 16 vCPUs (Intel Xeon).", "r²SCAN+rVV10 single point on a slab in our DFT code, with a search for lower electronic states, 2 runs (112 to 145 atoms): 411 to 948 s each on 16 vCPUs (AMD EPYC, Intel Xeon).", "optB88-vdW single point on a slab in our DFT code, with a search for lower electronic states, 2 runs (112 to 145 atoms): 93 to 144 s each on 16 vCPUs (AMD EPYC).", "RPBE single point on a slab in our DFT code, with a search for lower electronic states, 2 runs (112 to 145 atoms): 111 to 124 s each on 16 vCPUs (AMD EPYC).", "rev-vdW-DF2 single point on a slab in our DFT code, with a search for lower electronic states (145 atoms): 465 s on 32 vCPUs (AMD EPYC).", "a run of our DFT code that needed more memory, 6 runs (145 atoms): 1,452 to 2,209 s each on 16 vCPUs (AMD EPYC, Intel Xeon).", "rev-vdW-DF2 force constants of an adsorbate by finite differences in our DFT code, 6 runs (145 atoms): 1,213 to 1,973 s each on 32 vCPUs (AMD EPYC, Intel Xeon)."]}